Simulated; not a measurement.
{"property": "migration barrier of a dopant or an impurity", "host": "SiO2", "host_structure": "α-quartz", "guest": "Al", "defect": "interstitial Al", "charge": 3, "unpaired_electrons": 0, "choice_of_charge": "A rough first look in r²SCAN tried the charges +3 and +1. This one was taken as the lowest of those over part of the gap. It needn't be the stable one at a given Fermi level.", "definition": "The highest point of the lowest path that was found on which the guest can travel without end in at least one direction, counted from the defect's lowest form (a form is a relaxed local minimum), at a fixed charge and spin. As for diffusion in equilibrium, the path needn't pass through that form, though a guest that starts there has to get out of it first. The guest may take a host atom's site while that atom stays beside it (within 3.3 Å for the lowest form, unless the path has a lower one, and about 4.7 Å on the way, or 0.3 Å more in the larger cell). It leaves out the energy to form the defect, and any trapping at others.", "method": "Plane-wave PAW DFT in our DFT code, on the host's r²SCAN lattice, with the supercell fixed and all atoms free. Forms were relaxed from many starts and joined by climbing-image elastic bands, in r²SCAN at 420 eV, in 72 sites with one mean-value k-point. The search then went on from its low forms and hops in 243 sites with the Γ point. In all it took 80 relaxations and 36 bands in r²SCAN. r²SCAN's barrier is from single points on the deciding structures, at 520 eV with one mean-value k-point. HSE06's adds to each of those the change from r²SCAN to HSE06 in the 72-site cell, where both relaxed the forms and the bands. HSE06 had no search of its own. The barrier has no spin polarisation. Single points at 420 eV, with the searches' k-points, then tested the lowest form and the highest saddle against r²SCAN's triplet and, if that lay under 2.5 eV above, against a start with opposite spins. Warnings about magnetism can come from those. A charged cell has a uniform background, and no correction, which would nearly cancel in a barrier. There is no zero-point, thermal, spin–orbit or added dispersion term.", "known_errors": "Against measured barriers of interstitials, r²SCAN missed 13 in covalent semiconductors, mostly silicon, by 0.11 eV on average (at worst 0.75 too low); 5 of H, Li and He in TiO₂, SnO₂ and In₂O₃ by 0.42 eV on average (at worst 1.15 too low); and 10 loosely measured ones, most in nitrides, by 0.43 eV on average (at worst 1.15 too low). HSE06 did about as well. None was of a halogen or in HfO₂, ZrO₂ or Al₂O₃, and a measured barrier can include trapping or be along a harder direction. The search can miss a lower form or path. A second one, with other random starts and twice the effort, moved 3 of 97 barriers by over 0.1 eV. VASP, on the same structures, came within 0.02 eV of 18 r²SCAN barriers of closed-shell defects in hosts with a gap, on average, and 0.11 at worst.", "migration_barrier_eV": {"r2SCAN": 0.18, "HSE06": 0.17}, "r2SCAN_barrier_is_for_travel": "along [0 0 1]", "directions": {"about": "These are r²SCAN's as relaxed, and those by extent count from form A. Directions and planes are in the conventional cell, and stand for their equivalents, which together may span more dimensions than one path does. All but the lowest had a lighter search, and so are upper bounds.", "r2SCAN_barriers_by_extent_of_travel_eV": {"along [0 0 1]": 0.18, "in all three dimensions": 1.71}}, "path": {"about": "Structures and energies here are r²SCAN's as relaxed, before the final single points, and energies count from form A. A letter stands for all of a form's copies by symmetry, and a hop may be taken either way. Up to five of the lowest forms are listed, with those on the path. Other atoms than those named may lie well off their sites.", "forms": {"A": {"r2SCAN_energy_eV": 0.0, "is": "Al between the sites. Nearest to the guest are 4 O at 1.79 to 1.80 Å."}, "B": {"r2SCAN_energy_eV": 0.14, "is": "Al between the sites. Nearest to the guest are 6 O at 1.85 to 2.08 Å."}, "C": {"r2SCAN_energy_eV": 0.4, "is": "Al between the sites. Nearest to the guest are 6 O at 1.94 to 2.02 Å."}, "D": {"r2SCAN_energy_eV": 0.87, "is": "Al between the sites. Nearest to the guest are 5 O at 1.83 to 2.01 Å."}, "E": {"r2SCAN_energy_eV": 1.17, "is": "Al between the sites. Nearest to the guest are 6 O at 1.93 to 2.01 Å."}}, "hops": [{"hop": 1, "between": ["A", "B"], "largest_moves": "Al by 0.9 Å", "r2SCAN_energies_along_it_eV": [0.0, 0.04, 0.16, 0.18, 0.14], "is_the_highest": true}], "a_sequence_of_hops_that_repeats": [1, 1], "at_the_highest_saddle": "Nearest to the guest are 5 O at 1.82 to 2.12 Å."}, "r2SCAN_as_relaxed_by_sites_in_the_supercell_eV": {"72": 0.24, "243": 0.18, "72, for the larger cell's form and saddle": 0.24}, "structures": {"about": "The cells are the host's r²SCAN ones. The atoms are those within 4.5 Å of the guest, in Å from it, as r²SCAN relaxed them. The saddle needn't lie beside the lowest form.", "space_group": "P3_221 (154)", "conventional_cell_ang": [[4.921, 0.0, 0.0], [-2.46, 4.262, 0.0], [0.0, 0.0, 5.416]], "supercell_ang": [[-7.381, 12.785, 0.0], [-7.381, -12.785, 0.0], [0.0, 8.523, 16.249]], "lowest_form": ["Al 0.00 0.00 0.00", "O 0.19 -1.66 0.65", "O -1.53 -0.66 -0.67", "O 0.10 1.52 0.96", "O 1.27 0.84 -0.97", "Si -1.29 -2.24 -0.01", "Si 1.32 2.27 -0.01", "O -1.73 0.52 2.38", "O 1.32 -1.25 -2.41", "Si -1.32 1.98 1.86", "Si 2.38 -0.16 -1.88", "Si 1.30 -2.32 1.86", "Si -2.65 -0.04 -1.88", "O 1.32 -1.14 2.92", "O -1.64 0.57 -2.94", "O -2.24 2.50 0.67", "O 3.29 -0.70 -0.69", "O -2.26 -2.58 1.16", "O -1.09 -3.25 -1.19", "O 2.69 2.42 0.72", "O 0.76 3.53 -0.75", "O -3.52 1.03 -1.08", "O 2.65 -2.54 1.06", "O 3.22 0.53 2.45", "O -1.14 3.05 -2.47", "Si 2.30 -0.04 3.65", "Si -3.71 2.22 0.01", "Si -1.18 1.96 -3.67", "Si 3.78 -2.11 -0.03", "O -1.00 3.03 2.98", "O 3.12 0.66 -3.00", "O 0.62 -3.66 2.36", "O -3.47 -1.30 -2.38"], "highest_saddle": ["Al 0.00 0.00 0.00", "O -1.70 0.64 -0.02", "O 1.38 -1.13 0.43", "O 0.15 1.49 -1.20", "O -0.08 -1.45 -1.35", "O 1.13 0.94 1.54", "O -1.42 -0.77 1.89", "Si -1.38 2.12 -0.79", "Si 2.43 -0.06 1.22", "Si 1.18 -2.39 -0.69", "Si -2.72 -0.12 1.14", "O 3.33 0.54 0.06", "Si -1.34 -1.95 -2.44", "Si 1.20 2.11 -2.47", "O -1.28 3.21 0.33", "O -1.83 -0.58 -3.08", "Si 1.11 2.11 2.82", "O 0.63 -3.69 -0.02", "Si -1.16 -2.10 2.89", "O -2.37 -2.60 -1.40", "O -3.63 -1.18 0.41", "O 2.45 -2.57 -1.57", "O 2.59 2.32 -1.74", "O -2.29 2.39 -2.03", "O 1.22 0.98 -3.59", "O -1.20 -3.31 1.83", "O 0.30 -1.86 3.50", "O 3.14 -0.71 2.45", "O 0.61 3.46 2.14", "O -3.55 0.98 1.89", "O 0.12 1.57 3.95", "Si 3.75 1.95 -0.66", "Si -0.28 4.28 1.07"]}, "warnings_in_any_run_including_those_set_aside": {"cutoff_below_recommended": "The cutoff of 420 eV is below the recommended 500 eV.", "neb_end_point": "The first end point is at least 0.120 eV higher than another geometry on the same side of the energy maximum, so the barrier from this end point is underestimated."}, "run_times": ["a first look at one charge, with several r²SCAN relaxations side by side, in our DFT code (73 atoms): 100 s on 16 vCPUs (AMD EPYC).", "a stretch of the search, which is many r²SCAN relaxations and elastic bands, in our DFT code, 2 runs (73 to 244 atoms): 2,154 to 2,274 s each on 16 vCPUs (AMD EPYC).", "r²SCAN single point, in our DFT code, 2 runs (73 atoms): 14 to 18 s each on 16 vCPUs (AMD EPYC).", "r²SCAN single point, at the higher cutoff and on the finer mesh, in our DFT code, 3 runs (244 atoms): 47 to 68 s each on 16 vCPUs (AMD EPYC).", "relaxations in r²SCAN and then in HSE06, in our DFT code, 2 runs (73 atoms): 39 to 50 s each on 16 vCPUs (AMD EPYC).", "elastic bands in r²SCAN and then in HSE06, with their ends' relaxations, in our DFT code (73 atoms): 176 s on 16 vCPUs (AMD EPYC).", "HSE06 single point, in our DFT code (73 atoms): 29 s on 16 vCPUs (AMD EPYC).", "r²SCAN single points that test a closed shell against spin-polarised states, in our DFT code, 3 runs (73 to 244 atoms): 31 to 101 s each on 16 vCPUs (AMD EPYC)."]}